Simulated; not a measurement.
{"formula": "CsZnPuSe3", "space_group": "Cmcm", "property": "orbital make-up of the electronic states", "method": {"name": "r²SCAN+rVV10, with Löwdin's projections of the states", "program": "our DFT code", "known_error": "In our tests on 61 crystals, our DFT code and VASP agreed within 0.05 eV on a centre and 1 point on a share nine times in ten, but another choice of orbitals often changes a share by 10 to 60% of itself, and typically moves a centre by 0.1 eV, or by 0.3 for an early metal's d and 0.7 for a metal's p."}, "notes": ["Our DFT code projects the states on free atoms' orbitals, made orthogonal by Löwdin's method, and our own script averages over energy, so counts and shares are approximate.", "A shell's centre is the mean energy of the middle 80% of its filled states, over all its element's atoms, and its marks are the means around their 10% and 90% points. Its count includes its share of the bonds, so a formally empty shell has one too.", "In our tests against measurement (in arXiv:1505.05245 and arXiv:2007.11150), r²SCAN put the d states of Zn and Cd 1.6 to 3.2 eV too high.", "Energies are from the valence-band top, and states are counted down to −12 eV, or −17 for Cs 5p, Zn 3d, Pu 6d and Se 4p. A shell may have gaps between its marks, so its centre is a mean and needn't be a level. Weight in a distant band can pull a mark far out, and the centre too.", "In reality the 5f states of Pu are much changed by spin–orbit coupling and by correlation, which are left out, so their figures are only a rough guide.", "The shares of the highest filled and the lowest empty state are means over any states that are degenerate with them. Those within 0.3 eV can differ, since a flatter band nearby can outweigh that state.", "The rest of the states lies in shells that aren't named, such as most elements' outer s, or in no orbital, as between the atoms. Most metals' empty p shells aren't projected on, so their neighbours' counts and shares take in part of that weight.", "The empty d shell of Cs isn't projected on, so the other atoms' shares take in part of that weight.", "The d shell of Pu is wide enough to take in part of the neighbours' states, so its weight in the filled states can be too high.", "These states are calculated without spin–orbit coupling, which would split Cs 5p and Se 4p.", "The remaining notes are on the crystal's structure and ground state.", "A partly filled 5f shell has several states in r²SCAN, and a calculation can end in one that is up to 0.1 eV per atom above the lowest, with another gap and another ranking of the magnetic orders.", "r²SCAN puts the filled 5f levels of plutonium too high and the empty ones too low, so the real gap may be much wider than r²SCAN's.", "r²SCAN+rVV10 can choose the wrong magnetic order, or give one to a crystal that really has none."], "caution": "The crystal's structure or ground state is in some doubt; see the notes after the results.", "structure": {"cell": {"a": 4.203, "b": 15.701, "c": 11.191}, "sites": [["Cs", "4c", 0, 0.2595, 0.25], ["Zn", "4c", 0, 0.541, 0.25], ["Pu", "4a", 0, 0, 0], ["Se", "4c", 0, 0.9461, 0.25], ["Se", "8f", 0, 0.3793, 0.5642]], "relaxed_in": "r²SCAN+rVV10", "starting_structure": "a calculated one from the Alexandria database"}, "values": {"filled_shells": {"Cs 5p": {"electrons_per_atom": 6.0, "centre_eV": -8.91, "lower_mark_eV": -9.2, "upper_mark_eV": -8.7}, "Zn 3d": {"electrons_per_atom": 10.0, "centre_eV": -7.41, "lower_mark_eV": -7.5, "upper_mark_eV": -7.3}, "Pu 6d": {"electrons_per_atom": 2.1, "centre_eV": null, "lower_mark_eV": null, "upper_mark_eV": -2.2}, "Pu 5f": {"electrons_per_atom": 5.4, "centre_eV": -0.71, "lower_mark_eV": -2.0, "upper_mark_eV": -0.2}, "Se 4p": {"electrons_per_atom": 4.8, "centre_eV": -2.71, "lower_mark_eV": -4.6, "upper_mark_eV": -1.6}}, "shares_within_0.3_eV_of_the_valence_band_top_percent": {"Pu 5f": 94, "Se 4p": 5, "the rest": 1}, "shares_within_0.3_eV_of_the_conduction_band_bottom_percent": {"Pu 5f": 89, "Se 4p": 5, "Pu 6d": 3, "the rest": 2}, "shares_of_the_highest_filled_state_percent": {"Pu 5f": 59, "Se 4p": 39, "Zn 3d": 1, "the rest": 1}, "shares_of_the_lowest_empty_state_percent": {"Pu 5f": 93, "Se 4p": 2, "the rest": 4}, "other_spins_edge_below_the_valence_band_top_eV": 1.29, "other_spins_edge_above_the_conduction_band_bottom_eV": 1.04, "top_and_bottom_have_opposite_spins": false}, "ground_state": {"method": "r²SCAN+rVV10", "program": "our DFT code", "energy_above_hull_meV_per_atom": 0, "magnetic_order": "ferromagnetic", "kind_of_order_is_decided_in_this_method": false}, "notes_on_the_results": {"notes": ["Part of Pu 6d lies far down, among the s bands, which pull its lower mark down to −13.0 eV, and can pull its centre too, which comes out at −4.97 eV, so neither is given as a value.", "The highest energy at which Cs 5p holds most of the states is −8.59 eV, and the next band begins 1.05 eV above that.", "The remaining notes are on the crystal's structure and ground state.", "The ground state's moments on plutonium are the spins alone, without the orbital moments that spin–orbit coupling brings. The real moments on plutonium, and their order, may be quite different, or they may vanish.", "The magnetic order is undecided, since the lowest states are too close to rank with confidence."]}, "run_times": {"this_property": ["Our DFT code, r²SCAN+rVV10 single point with density of states (12 atoms, 147 k-points, 980-point k-mesh for the density of states, spin-polarised): 2.9 min on 16 vCPUs (Intel Xeon)."]}}